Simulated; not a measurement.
{"formula": "GeSe", "space_group": "Pnma", "property": "barrier to an ion's migration", "of": {"ion": "Ge", "charge": 2, "mechanism": "vacancy", "path": "the easiest"}, "method": {"name": "HSE06 in a supercell, on paths from nudged elastic bands in the learned potential PET-MAD", "program": "The DFT code, with UPET 0.3.1 and ASE 3.30 for the paths", "known_error": "In our tests on 21 barriers of charged defects in insulators, nearly all of them vacancies, HSE06 missed the measured one by 0.16 eV on average and was too low in 17, where r²SCAN missed by 0.13 eV."}, "notes": ["The barrier is the least energy, above the lowest form of one isolated vacancy, at which the hops that were found join into an endless path. The energy to make the vacancy, its binding to other defects, and zero-point motion are left out.", "The potential's own values and the size corrections come from structures that the learned potential PET-MAD relaxed and DFT didn't. The potential was trained on r²SCAN, and has no notion of charge.", "Each energy has its own size correction, for the strain between the defect and its periodic copies, which the potential finds in a cell of 320 atoms. By a sum over point charges, the charge's interaction with its copies makes the barrier too high by about 0.5 eV divided by the static permittivity, which wasn't calculated.", "HSE06 samples the supercell's whole zone with one special k-point.", "Fixed settings of the search for hops, unless a run says otherwise: BFGS relaxes the defect's forms to 0.015 eV/Å or for 150 steps, whichever comes first. A band starts with 5 to 9 images between its ends, and has springs of 1 eV/Å² and the improved tangent. FIRE moves it to 0.3 eV/Å or for 25 steps, and then, with its top image climbing and looser limits for the others, to 0.04 eV/Å or for 80 steps. A band that passes a resting place is split there. A top image that hasn't settled is then moved on its own, by BFGS. A hop is given up if its ends relax to other places, if over 0.12 eV/Å is left on its top image, or if an atom jumps over 2.2 Å between images. In a larger cell BFGS relaxes each form and saddle to 0.01 eV/Å or for 110 steps, with a saddle kept from moving along its band. Any band still running 120 minutes into the search is stopped, and so is any relaxation at 180 minutes.", "Fixed settings of DFT's correction of a hop: it takes up to 10 quasi-Newton steps, which start from the potential's force constants and move no atom over 0.2 Å. They end once the next is predicted to change the energy by under 0.02 eV, or 0.06 after the last that is allowed, and that change is added. A saddle whose first forces reach 0.15 eV/Å (rms) is also tested by a step off it, if any step is left. HSE06 takes its own such steps after the semilocal functional's, from that one's geometry and force constants wherever it has settled the cell.", "The remaining notes are on the crystal's structure and ground state.", "A real form can lie above another if it is made at high pressure or temperature. DFT can also misrank two forms, as r²SCAN puts rutile above anatase, and hcp Co above bcc."], "caution": "Some of these results are doubtful; see the notes after them.", "structure": {"cell": {"a": 10.957, "b": 3.798, "c": 4.547}, "sites": [["Ge", "4c", 0.1242, 0.25, 0.1164], ["Se", "4c", 0.3518, 0.25, 0.9896]], "relaxed_in": "r²SCAN+rVV10", "starting_structure": "a measured one from the Crystallography Open Database"}, "values": {"barrier_eV": 0.9, "path_crosses_the_crystal": "along b", "hops_calculated_in_DFT": [{"between": "two Ge sites", "length_Å": 3.8, "direction": "along b", "saddle_above_the_lowest_form_eV": 0.9}, {"between": "two Ge sites", "length_Å": 4.05, "direction": "along ⟨122⟩", "saddle_above_the_lowest_form_eV": 1.12}], "neighbours_of_the_moving_ion": {"at_the_limiting_saddle": "2 Se at 2.41 to 2.61 Å, 2 more Se at 2.93 to 3.01 Å and 3 Ge at 3.21 to 3.64 Å", "nearest_other_atom_there": "Se at 3.64 Å", "nearest_Se_there_had_they_not_moved": "1.97 to 2.62 Å", "nearest_Se_when_it_is_on_its_lattice_site": "3 at 2.56 Å"}, "size_correction_in_the_barrier_eV": 0.01, "by_the_learned_potential_alone": {"barrier_eV": 0.89, "energies_along_the_limiting_hop_without_size_correction_eV": [0.0, 0.07, 0.51, 0.87, 0.83, 0.88, 0.55, 0.07, 0.0], "limiting_hop_bows_by_Å": 0.5}}, "ground_state": {"method": "r²SCAN+rVV10", "program": "dft", "energy_above_hull_meV_per_atom": 29, "magnetic_order": "none"}, "notes_on_the_results": {"notes": ["The supercell has 64 atoms and repeats every 11.8 Å, with the crystal's lattice held. The vacancy is made by removing Ge²⁺, against a uniform background charge, so no polaron goes with it. Ge has covalent bonds here, so a real vacancy may take a lower charge. The lattice is r²SCAN+rVV10's, and HSE06's own could give another barrier. Nothing is added to HSE06 for the dispersion forces that the ground state's method has. The potential has no notion of charge, so its own energies may be those of another charge.", "In the potential, and before any correction for the cell's size, the limiting hop has a resting place on the way, 0.05 eV below the saddle.", "For comparison, r²SCAN+rVV10 by the DFT code puts the limiting saddle 0.93 eV above the same form of the vacancy, with the same correction for the cell's size, where HSE06 has 0.90.", "On the vacancy and the saddle as r²SCAN+rVV10 had relaxed them, HSE06 found forces of 0.03 and 0.04 eV/Å (rms), so small that the gain from relaxing was only estimated.", "To the potential this lattice is squeezed, with a mean pressure of 0.9 GPa, which can shift its own values.", "In the supercell the potential has 0.88 eV for the saddle that limits its own easiest path, and on the same structures, with no atom moved, a second potential, PET-OMat, has 0.76 eV.", "The search follows a limited number of forms and hops, and can miss a lower path. Of 6 candidate hops, 4 were followed to a saddle.", "The remaining notes are on the crystal's structure and ground state.", "The crystal lies 29 meV per atom above another structure of this formula, one from Alexandria in space group R-3m.", "At its size, the gap in r²SCAN+rVV10 is typically 20 to 40% too narrow, by our tests, and can be under half the real one."]}, "run_times": {"this_property": ["HSE06 single point, 4 runs: from 8 s (8 atoms, 24 k-points) to 1.7 min (63 atoms, 1 k-point, charged cell) on 16 vCPUs (AMD EPYC), summing to 5.0 min.", "r²SCAN+rVV10 single point, 13 runs: from 7 s (8 atoms, 24 k-points) to 2.0 min (63 atoms, 1 k-point, charged cell) on 4 vCPUs, summing to 14 min.", "The learned potential PET-MAD, relaxations and nudged elastic bands for a vacancy's hops (63 atoms, at least 4 paths, minima and saddles relaxed again with 319 atoms): 12 min on 16 vCPUs (AMD EPYC).", "The learned potential PET-MAD, finite-difference Hessian to precondition DFT's steps, 3 runs (63 atoms): 37 to 42 s each on 4 vCPUs (AMD EPYC), summing to 1.9 min.", "Together these used 5.5 vCPU-hours."]}}